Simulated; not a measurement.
{"formula": "Y5Ag2Bi", "space_group": "I4/mcm", "property": "relaxed structure and formation energy", "method": {"name": "r²SCAN", "program": "our DFT code", "known_error": "On alloys and other crystals with few anions or none in our tests, it missed measured formation enthalpies by 0.05 eV per atom and volumes by 1.5% on average. Its competing phases and elements may have used any of our builds. Put on one zero, their energies agreed within 0.13 meV per atom in nine of ten, but about one magnetic run in fifty ended in another state."}, "notes": ["A learned potential took the relaxation's first steps, and DFT finished it. No distortion of lower symmetry was looked for, except any that an order of spins or orbitals brings, so the crystal may be unstable against one.", "The values with spin–orbit coupling rest on a further run, with no atom moved. All the others leave it out. In our tests on six compounds, our DFT code and VASP differed by 0.01 eV per atom on average in the coupling's effect on the formation energy.", "The hull is built from a list of measured and predicted phases of these elements, in the same method. Most of those were relaxed by a learned potential and then loosely by DFT, which in a few left the potential's cell as it was.", "In our tests the cohesive energies of 22 transition metals missed by 0.4 eV per atom on average, and a compound carries its elements' errors in proportion.", "Without spin–orbit coupling, which lowers free atoms of Tl, Pb, Bi and Po, the cohesive energy is too high.", "The states at the Fermi level are averaged over about 0.1 eV.", "A label such as Y1 counts that element's sites, in the structure's order.", "The formation energy is relative to hcp Y (ferromagnetic in r²SCAN, unlike the real metal; the moments lower that metal by about 40 meV per Y atom), fcc Ag and rhombohedral Bi.", "Our list of phases has no other structure of this formula, so none was compared."], "structure": {"cell": {"a": 8.164, "c": 13.193}, "sites": [["Y", "4c", 0, 0, 0], ["Y", "16l", 0.1539, 0.6539, 0.1446], ["Ag", "8h", 0.365, 0.865, 0], ["Bi", "4a", 0, 0, 0.25]], "relaxed_in": "r²SCAN", "before_relaxation": {"source": "a calculated one from the Alexandria database", "space_group": "I4/mcm", "cell": {"a": 8.19, "c": 13.245}, "sites": [["Y", "4c", 0, 0, 0], ["Y", "16l", 0.1535, 0.6535, 0.1458], ["Ag", "8h", 0.3645, 0.8645, 0], ["Bi", "4a", 0, 0, 0.25]]}}, "values": {"formation_energy_eV_per_atom": -0.443, "energy_above_hull_meV_per_atom": 10, "cohesive_energy_eV_per_atom": 4.02, "band_gap_eV": 0.0, "states_at_fermi_level_per_eV_per_atom": 0.9, "unenhanced_sommerfeld_coefficient_mJ_per_K2_per_mol_of_atoms": 2.13, "density_g_per_cm3": 6.57, "volume_Å3_per_atom": 27.48, "magnetic_order": "none", "formation_energy_with_spin_orbit_eV_per_atom": -0.433, "band_gap_with_spin_orbit_eV": 0.0, "states_at_fermi_level_with_spin_orbit_per_eV_per_atom": 0.91, "dimensions_of_bonding": 3, "is_polar": false, "nearest_neighbours_Å": {"Y–Ag": 3.04, "Y–Bi": 3.3}, "neighbours": {"Y1": "4 Ag at 3.18 Å, 2 Bi at 3.30 Å and 8 Y at 3.63 Å", "Y2": "3 Ag (2 at 3.04 and 1 at 3.10 Å), 2 Bi at 3.39 Å and 7 Y at 3.55 to 3.82 Å", "Ag": "8 Y (4 at 3.04, 2 at 3.10 and 2 at 3.18 Å) and 1 Ag at 3.12 Å", "Bi": "10 Y (2 at 3.30 and 8 at 3.39 Å)"}, "lowest_mixture_of_other_formulas": [{"formula": "Y2Ag", "space_group": "Pnma", "share_of_atoms": 0.5, "formation_energy_eV_per_atom": -0.221, "structure_is_by_analogy": true}, {"formula": "Y5Bi3", "space_group": "Pnma", "share_of_atoms": 0.333, "formation_energy_eV_per_atom": -0.866, "structure_is_from": "the Materials Project"}, {"formula": "YAg", "space_group": "Pm-3m", "share_of_atoms": 0.167, "formation_energy_eV_per_atom": -0.323, "structure_is_from": "the Materials Project"}], "energy_above_that_mixture_meV_per_atom": 10}, "notes_on_the_results": {"notes": ["The relaxed crystal is itself among the listed phases, one from Alexandria.", "No lower state came from starting with parallel or opposed spins."]}, "run_times": {"relaxation_and_ground_state": ["The learned potential PET-MAD, first guess at the structure, which DFT may not use (16 atoms): 11 s on 4 vCPUs (Intel Xeon).", "Our DFT code, r²SCAN single point, 7 runs (16 atoms): from 12 s (75 k-points, light settings) to 48 s (75 k-points, spin-polarised, light settings) on 4 vCPUs, summing to 2.9 min.", "Our DFT code, r²SCAN single point, 4 runs (spin-polarised, light settings): from 11 s (16 atoms, 75 k-points) to 21 s (32 atoms, 36 k-points) on 16 vCPUs, summing to 62 s.", "Our DFT code, r²SCAN relaxation (16 atoms, 5×5×5 k-mesh, 4 steps): 19 s on 4 vCPUs (Intel Xeon 6975P-C).", "Our DFT code, r²SCAN single point with band energies (16 atoms, 5×5×5 k-mesh, bands at 59 k-points): 3 s on one H100 GPU.", "Our DFT code, r²SCAN single point with density of states (16 atoms, 75 k-points, 600-point k-mesh for the density of states): 13 s on 16 vCPUs (Intel Xeon 6975P-C).", "Our DFT code, r²SCAN+SOC single point with density of states (16 atoms, 75 k-points, 600-point k-mesh for the density of states): 5 s on one H100 GPU.", "Together these used 34 vCPU-minutes and 8 s of an H100."]}}